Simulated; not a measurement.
{"formula": "Co7NiSi16", "space_group": "Fm-3m", "property": "dilute substitutional solute", "of": {"solute": "Cu"}, "method": {"name": "r²SCAN supercell, relaxed in a fixed cell and corrected for its strain", "program": "dft", "known_error": "In pure non-magnetic metals, plain r²SCAN missed 22 measured heats of solution by 0.13 eV on average and up to 0.5, 32 changes of volume by 0.6 Å³ and up to 3.8, with transition metals' the worst, and 18 bindings with a vacancy by 0.07 eV and up to 0.2, and all three heats at saturation were 0.3 to 0.7 eV too high; no compound was checked."}, "notes": ["One atom of Cu took the place of one of Ni or Co or Si in a supercell of 96 atoms that repeats every 10.6 Å, and the atoms were relaxed in the fixed cell. Each of five unlike sites was calculated.", "No site between the atoms was calculated. Each relaxation kept its starting symmetry, so a lower form with less would have been missed. Zero-point motion and the entropy of vibrations are left out.", "An element's sites are numbered in the order in which the structure lists them."], "values": {"replaces": "Ni", "heat_of_solution_from_its_element_eV": -0.1, "chemical_potential_of_the_replaced_atom_for_that_heat_from_its_element_eV": -1.46, "heat_of_solution_at_saturation_eV": 0.0, "change_of_volume_Å3_per_solute_atom": 2.5}, "structure": {"cell": {"a": 10.639}, "sites": [["Co", "4a", 0, 0, 0], ["Co", "24d", 0, 0.25, 0.25], ["Ni", "4b", 0.5, 0.5, 0.5], ["Si", "32f", 0.1248, 0.1248, 0.1248], ["Si", "32f", 0.3737, 0.3737, 0.3737]], "relaxed_in": "r²SCAN", "starting_structure": "an ordered model of a disordered alloy, made by putting other elements into a structure from the Materials Project or the Crystallography Open Database and relaxing it with the learned potential PET-OMat"}, "ground_state": {"method": "r²SCAN", "program": "dft", "energy_above_hull_meV_per_atom": 0, "magnetic_order": "none"}, "notes_on_the_results": {"notes": ["Its heat of solution on Ni is −0.10 eV, counted from fcc Cu (space group Fm-3m), so dissolving it gives off heat. That is for the growth of the host that favours the solute most, with a chemical potential, counted from the element at 0 K, of −1.46 eV for Ni, in equilibrium with elemental Si and solid CoSi₂ from the Materials Project. It would be −0.08 eV on Co1, −0.01 eV on Co2, 1.37 eV on Si2 and 1.40 eV on Si1, in the growth that favours each. So those differences aren't site preferences. In a growth in which the host is poorest in Ni, the Cu prefers the site of Ni to that of Co1 by 0.03 eV. In a growth in which the host is poorest in Co, the Cu prefers the site of Co1 to that of Ni by 0.03 eV. In a growth in which the host is poorest in Si, the Cu prefers the site of Co1 to that of Ni by 0.03 eV. At saturation the heat on Ni is 0.00 eV, with chemical potentials, counted from the elements at 0 K, of −0.10 eV for Cu and −1.46 eV for Ni, in equilibrium with elemental Si, solid CoSi₂ from the Materials Project and solid Cu₄Si from our own calculations. That heat depends on how stable solid Cu₄Si really is, for which only a predicted structure was used. With little or no cost even then, it may dissolve far beyond the dilute limit, or form a compound that isn't listed.", "Relaxing moves the nearest atoms: 8 Si by 0.05 Å outwards on average. By the cell's stress and the host's bulk modulus, each atom of Cu would swell the crystal by 2.5 Å³, or 20% of a mean atom's volume. The Cu has next to no moment."]}, "run_times": {"this_property": ["Choice of a supercell: 3 s on 16 vCPUs (Intel Xeon).", "r²SCAN single point, 13 runs: from 8 s (24 atoms, 8×8×8 k-mesh) to 2.9 min (96 atoms, 128 k-points) on 16 vCPUs (AMD EPYC), summing to 18 min.", "r²SCAN relaxation in a fixed cell, 10 runs (96 atoms, 3×3×3 k-mesh): from 28 s (4 steps) to 94 s (5 steps) on 16 vCPUs (AMD EPYC), summing to 8.3 min.", "Together these used 6.9 vCPU-hours.", "Its runs, timed or not, include those on the perfect crystal, but not any shared ones behind its elements' energies and its competing phases."]}}